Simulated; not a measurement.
{"formula": "Ca4GdO(BO3)3", "space_group": "Cm", "property": "the elastic constants, and the bulk, shear and Young's moduli", "method": {"name": "small strains, starting from the crystal as relaxed in revPBE", "program": "our DFT code", "run_in": "revPBE", "as_run": ["Our DFT code strained the relaxed crystal, in revPBE."], "in_general": "The cell is strained slightly along each independent direction, its atoms are relaxed, and the elastic constants are read from the stresses, in the ground state's own method and magnetic order. The moduli are Hill's means for a dense polycrystal at 0 K. They say how a perfect crystal gives at first, and nothing of when it yields or breaks. Our DFT code, VASP or ABINIT gives the forces and stresses, and our own scripts fit the constants to them. Outside our DFT code they also relax the atoms, and they correct VASP's stress for its cutoff."}, "notes": ["Our DFT code strained the relaxed crystal, in revPBE."], "values": {"bulk_modulus_in_GPa": 89, "shear_modulus_in_GPa": 41, "Young's_modulus_in_GPa": 106}, "structure": {"cell": {"a": 8.213, "b": 16.312, "c": 3.614, "beta": 101.37}, "sites": [["Ca", "4b", 0, 0.113, 0], ["Ca", "4b", 0.1214, 0.319, 0.3336], ["Gd", "2a", 0.3592, 0, 0.6777], ["B", "2a", 0.7336, 0, 0.375], ["B", "4b", 0.3057, 0.1954, 0.7519], ["O", "2a", 0.188, 0, 0.0968], ["O", "2a", 0.5599, 0, 0.2861], ["O", "4b", 0.1493, 0.1726, 0.5553], ["O", "4b", 0.3189, 0.4259, 0.4193], ["O", "4b", 0.3232, 0.2704, 0.937], ["O", "4b", 0.4427, 0.1436, 0.7582]], "relaxed_in": "revPBE", "starting_structure": "a measured one from the Crystallography Open Database"}, "notes_on_the_results": {"notes": ["Elastic constants in GPa (atoms relaxed under strains of about 1%, x along a and y in the plane of a and b, averaged over magnetic domains): C₁₁ = 149, C₁₂ = 55.0, C₁₃ = 64.2, C₂₂ = 153, C₂₃ = 57.2, C₃₃ = 144, C₄₄ = 29.9, C₅₅ = 40.1, C₆₆ = 46.9, C₁₅ = 4.2, C₂₅ = 1.7, C₃₅ = 3.8, C₄₆ = 4.3.", "A polycrystal, by Hill's mean: bulk modulus 88.5 GPa, shear modulus 40.6 GPa, Young's modulus 106 GPa, Poisson's ratio 0.30."]}, "run_times": {"this_calculation": ["Our DFT code, revPBE relaxation in a fixed cell for the elastic constants, 13 runs (36 atoms, 45 k-points, spin-polarised): from 80 s (6 steps) to 4.4 min (10 steps) on 16 vCPUs, summing to 33 min."]}}